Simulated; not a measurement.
{"film": "amorphous In–Ga–Zn oxide (In:Ga:Zn = 1:3:6)", "defect": "one added H", "method": "Plane-wave PAW DFT in VASP 6.6.1, with the potentials In_d, Ga_d_GW, Zn, O and H, at 450 eV, in a periodic amorphous cell of about 72 metal atoms, made self-consistent at the one k-point (¼, ¼, ¼). Each run begins with a rough one in PBEsol, which in a charged cell gives a BRMIX warning, as it starts from neutral atoms. Every run is a single point at a structure that r²SCAN relaxed in our DFT code, in a cell that a learned potential had quenched. A defect's structure is a minimum from a search about one site. It needn't be the lowest there, nor its charge the stable one. The cell has one defect for about 100 O, and a uniform background cancels any charge. Its O are matched to the perfect film's by the least movement, which also names any vacant site, and a distance from the defect is from the nearest of that site and its H. r²SCAN and LAK are meta-GGAs, and HSE06 is a screened hybrid. A quadrupole coupling, as NMR sees it, is C_Q = eQV_zz/h, where V_zz is the largest principal value in size of the electric field gradient at the nucleus, with the atoms at rest and no spin. η is that tensor's asymmetry, from 0 to 1, and near 1 the sign of C_Q means little. Q is 2.85783 for ²H, −25.58 for ¹⁷O, 772 for ¹¹⁵In, 107 for ⁷¹Ga and 122 for ⁶⁷Zn, in mb (Pyykkö, Mol. Phys. 116, 1328, 2018), the last good to 8%. The cores are frozen, so their polarisation is left out. The atoms described are any H, any hydroxyl's O, the nearest metal to any H on metal and, where electrons are trapped, the nearby metal or pair of metals whose spheres gain most s electrons in r²SCAN. Beside an H, those must also match the metals that hold the electrons in our DFT code. If that leaves no O or no metal, the most changed one is added, which is that within 4 Å whose 1s level the defect moves most, up or down. In, Ga and Zn count as bonded to O within 2.65, 2.35 and 2.5 Å, and to H within 2.45, 2.2 and 2.25, and H to O within 1.3.", "film's_making": "The film is modelled by 8 cubic, periodic and stoichiometric cells of 154 atoms, with no surface and no hydrogen of their own. A learned potential cooled each from a melt, at 10 K/ps from 1,900 to 700 K, at no pressure. r²SCAN relaxed the cells to zero pressure, though a cube keeps a shear stress of about 1 GPa, and aged them: it put a vacancy (neutral, and +2) or a proton at each O, or a hydride beside each metal atom, relaxed, undid that and relaxed again, and kept any form that was over 0.04 eV lower with no O–O or metal–metal bond. A wider search can still find lower ones. A sputtered or ALD film isn't made so, and its structure may differ.", "known_errors": "Against PySCF's r²SCAN with all electrons in 11 small molecules, the gradients at In, Ga and Zn were on average 10 to 12% too small with the usual potentials, and 2 to 4% with semicore ones, which free the next s and p shells. With either they were about 4% too small at O, and 3% too large at H. In four cells of amorphous InGaZnO₄, semicore potentials raised In's by 10%, Ga's by 9% and Zn's by 4%. No value here is corrected for that. In five defects' cells with the usual potentials, a cutoff of 600 eV or four k-points moved an element's in r²SCAN by under 1% on average. No larger cell was tried, and no second code has repeated a film.", "lab_check": "Against seven measured couplings of Zn, Ga and O in crystalline oxides and hydroxides, r²SCAN's median miss was 20%, which misses our bar of 15%, LAK's 20% and HSE06's 18%. r²SCAN's were 20 to 26% too small at three Ga, 43% at the one Zn, and up to 17% too large at three O. With semicore potentials, which we tried afterwards, its median miss was 18%. We found none at In or H, or in a film.", "series": "Quadrupole couplings: added H atoms in amorphous In–Ga–Zn oxide (In:Ga:Zn = 1:3:6)", "cell": {"name": "cell 6, site 96", "atoms_with_no_defect": "In7 Ga21 Zn42 O84", "side_Å": 12.43, "film's_density_g/cm³": 5.44}, "charge": "+1", "hydrogen_is": "a hydroxyl", "atoms_within_4_Å_of_the_defect_or_described_below,_by_their_numbers_in_this_cell,_xyz_in_Å": "H 154: 0.00 0.00 0.00; O 93: -0.97 -0.22 -0.05; O 149: 1.50 0.94 -0.06; Zn 51: -1.64 1.54 -0.63; Zn 40: 1.60 0.03 -1.83; Zn 30: -1.64 0.15 1.88; O 102: 0.97 -1.89 -1.40; Zn 49: 0.77 2.29 1.07; In 1: -1.05 -2.36 -0.98; O 115: -0.23 1.38 2.61; In 4: 1.79 -2.33 0.55; O 94: 2.14 -0.50 2.11; O 148: 0.32 0.83 -3.00; O 74: -0.64 3.09 0.03; O 96: -0.24 -3.03 0.96; Ga 22: 3.20 0.55 0.61; O 72: -2.74 1.60 1.07; Ga 26: 1.15 0.33 3.43; O 144: 3.49 -1.18 -0.05; O 146: -2.42 -1.38 2.68; O 107: -3.16 -2.22 -0.68; Ga 11: -1.42 1.12 -3.48; O 118: -2.31 2.29 -2.30", "about_this_form": ["The film doesn't go back once this defect is undone, so its changes include a lasting rearrangement."], "nuclei": [{"nucleus": "²H of atom 154", "is": "a hydroxyl's H", "neighbours_(and_how_many_O_each_metal_has)": "nearest O at 0.993 and 1.77 Å; its O has Zn at 1.97 Å (4 O), Zn at 2.07 Å (4 O), In at 2.34 Å (6 O)", "C_Q_MHz": {"r²SCAN": 0.21, "LAK": 0.209, "HSE06": 0.211}, "η": {"r²SCAN": 0.02, "LAK": 0.03, "HSE06": 0.02}}, {"nucleus": "¹⁷O of atom 93", "is": "a hydroxyl's O", "neighbours_(and_how_many_O_each_metal_has)": "Zn at 1.97 Å (4 O), Zn at 2.07 Å (4 O), In at 2.34 Å (6 O); H at 0.993 Å", "from_the_defect_Å": 0.99, "in_the_perfect_film": "Zn at 1.97 Å (4 O), Zn at 1.97 Å (4 O), In at 2.20 Å (6 O), In at 2.37 Å (6 O)", "moved_from_there_Å": 0.6, "in_the_perfect_film_in_r²SCAN": {"C_Q_MHz": -1.68, "η": 0.56}, "C_Q_MHz": {"r²SCAN": -4.14, "LAK": -4.5, "HSE06": -4.16}, "η": {"r²SCAN": 0.33, "LAK": 0.27, "HSE06": 0.35}}, {"nucleus": "⁶⁷Zn of atom 40", "is": "the most changed metal within 4 Å", "neighbours": "O at 1.91, 1.99, 2.00 and 2.07 Å; nearest metal Ga at 2.96 Å", "from_the_defect_Å": 2.43, "in_the_perfect_film": "O at 1.93, 1.97, 2.10, 2.14 and 2.41 Å; nearest metal Zn at 2.72 Å", "moved_from_there_Å": 0.76, "in_the_perfect_film_in_r²SCAN": {"C_Q_MHz": 18.0, "η": 0.71}, "C_Q_MHz": {"r²SCAN": 15.5, "LAK": 15.9, "HSE06": 15.9}, "η": {"r²SCAN": 0.36, "LAK": 0.35, "HSE06": 0.35}}], "other_atoms_within_4_Å": {"columns": "the atom (and its neighbours), its distance from the defect in Å, C_Q in MHz in the perfect film in r²SCAN, the same here in r²SCAN, LAK and HSE06, and η here in r²SCAN", "rows": ["O 149 (GaZn2, was GaZn3) 1.77 2.87 4.96 4.65 5.12 0.61", "Zn 51 (4 O) 2.34 21.3 18.5 18.8 19.1 0.79", "Zn 30 (4 O) 2.50 24.2 -21.2 -21.6 -22.0 0.41", "O 102 (In2Zn2) 2.55 3.38 2.23 2.07 2.34 0.51", "Zn 49 (4 O) 2.65 15.4 18.5 18.8 19.1 0.61", "In 1 (6 O) 2.77 187 232 230 246 0.75", "O 115 (Ga2Zn2) 2.96 -1.68 -2.21 -2.14 -2.31 0.54", "In 4 (6 O) 2.99 -125 187 185 195 0.43", "O 94 (InGa2Zn) 3.05 -1.69 -2.59 -2.45 -2.77 0.80", "O 148 (GaZn2, was GaZn3) 3.13 5.78 4.52 -4.14 4.74 0.95", "O 74 (Zn4) 3.15 -1.26 -1.94 -1.80 -2.02 0.58", "O 96 (In3, was In3Zn) 3.19 4.03 4.60 4.14 4.94 0.62", "Ga 22 (5 O, was 4 O) 3.30 24.4 -14.9 -15.0 -15.6 0.57", "O 72 (GaZn3, was GaZn2) 3.35 4.91 2.47 2.26 2.62 0.61", "Ga 26 (4 O) 3.64 -19.4 18.4 18.4 19.0 0.75", "O 144 (InGa2, was InGa2Zn) 3.69 2.78 4.35 4.17 4.52 0.85", "O 146 (InZn3) 3.87 -2.87 1.85 1.73 -1.94 0.96", "O 107 (InGaZn2) 3.92 -2.42 -2.46 -2.27 -2.54 0.60", "Ga 11 (4 O) 3.92 18.6 14.9 14.8 15.7 0.97", "O 118 (GaZn3, was GaZn2) 3.98 4.21 1.81 1.68 1.90 0.93"]}, "run_times": ["r²SCAN ground state, with core levels and field gradients, in VASP, 2 runs (154 to 155 atoms): 362 to 434 s each on 16 vCPUs (Intel Xeon).", "LAK ground state, with core levels and field gradients, in VASP (155 atoms): 537 s on 16 vCPUs (Intel Xeon).", "HSE06 ground state, with core levels and field gradients, in VASP (155 atoms): 3,530 s on 16 vCPUs (AMD EPYC)."]}